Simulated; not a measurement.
{"formula": "Ba4CoTa10O30", "space_group": "Imm2", "property": "orbital make-up of the electronic states", "method": {"name": "r²SCAN+U (U = 2.3 eV on Co), with Löwdin's projections of the states", "program": "our DFT code", "known_error": "In our tests on eleven compounds of Cr to Ni, VASP's U, which acts on other orbitals than our DFT code's, gave the d states 1 to 9 points more of the valence edge, in one made the lowest empty state another band's, and moved the d states' centre up by up to 0.4 eV and the anion's p down by up to 0.6 in the five where those were compared, while another choice of orbitals often changes a share by 10 to 60% of itself."}, "notes": ["Our DFT code projects the states on free atoms' orbitals, made orthogonal by Löwdin's method, and our own script averages over energy, so counts and shares are approximate.", "A shell's centre is the mean energy of the middle 80% of its filled states, over all its element's atoms, and its marks are the means around their 10% and 90% points. Its count includes its share of the bonds, so a formally empty shell has one too.", "What a shell has below the lowest energy that is counted, as in the 2s bands of N, O and F, is left out, so its count can be short.", "Energies are from the valence-band top, and states are counted down to −12 eV, or −17 for Ba 5p. A shell may have gaps between its marks, so its centre is a mean and needn't be a level. Weight in a distant band can pull a mark far out, and the centre too.", "The U lowers the filled states of the shell that it acts on and raises the empty ones, so these figures depend on its size.", "The shares of the highest filled and the lowest empty state are means over any states that are degenerate with them. Those within 0.3 eV can differ, since a flatter band nearby can outweigh that state.", "The rest of the states lies in shells that aren't named, such as most elements' outer s, or in no orbital, as between the atoms. Most metals' empty p shells aren't projected on, so their neighbours' counts and shares take in part of that weight.", "The empty d shell of Ba is projected on for the shares, and not for the counts.", "The d shell of Ba is wide enough to take in part of the neighbours' states, so its weight in the filled states can be too high.", "These states are calculated without spin–orbit coupling, which would split Ba 5p and Ta 5d.", "The remaining notes are on the crystal's structure and ground state.", "In our tests on oxides, the gap in r²SCAN with a U missed measured ones by 0.5 eV on average, and was about as often too wide as too narrow.", "r²SCAN+U can choose the wrong magnetic order, or give one to a crystal that really has none."], "caution": "The crystal's structure or ground state is in some doubt; see the notes after the results.", "values": {"filled_shells": {"Ba 5p": {"electrons_per_atom": 5.9, "centre_eV": -10.81, "lower_mark_eV": -11.1, "upper_mark_eV": -9.7}, "Co 3d": {"electrons_per_atom": 7.2, "centre_eV": -2.57, "lower_mark_eV": -4.9, "upper_mark_eV": -0.5}, "Ta 5d": {"electrons_per_atom": 2.3, "centre_eV": -3.95, "lower_mark_eV": -5.5, "upper_mark_eV": -2.0}, "O 2p": {"electrons_per_atom": 5.0, "centre_eV": -2.54, "lower_mark_eV": -5.0, "upper_mark_eV": -0.8}}, "shares_within_0.3_eV_of_the_valence_band_top_percent": {"O 2p": 86, "Co 3d": 11, "Ta 5d": 1, "Ba 5d": 1, "the rest": 1}, "shares_within_0.3_eV_of_the_conduction_band_bottom_percent": {"Ta 5d": 94, "O 2p": 4, "Ba 5d": 1, "the rest": 1}, "shares_of_the_highest_filled_state_percent": {"O 2p": 93, "Co 3d": 5, "the rest": 1}, "shares_of_the_lowest_empty_state_percent": {"Ta 5d": 96, "O 2p": 2, "Ba 5d": 1, "the rest": 1}, "other_spins_edge_below_the_valence_band_top_eV": 0.18, "other_spins_edge_above_the_conduction_band_bottom_eV": 0.0, "top_and_bottom_have_opposite_spins": true}, "structure": {"cell": {"a": 7.794, "b": 10.21, "c": 15.19}, "sites": [["Ba", "2a", 0, 0, 0], ["Ba", "2a", 0, 0, 0.4096], ["Ba", "2b", 0, 0.5, 0.49], ["Ba", "2b", 0, 0.5, 0.8959], ["Co", "2a", 0, 0, 0.6787], ["Ta", "4c", 0.2508, 0, 0.2005], ["Ta", "8e", 0.2489, 0.314, 0.072], ["Ta", "8e", 0.2496, 0.1838, 0.824], ["O", "2a", 0, 0, 0.1825], ["O", "2b", 0, 0.5, 0.7197], ["O", "4c", 0.2351, 0, 0.8721], ["O", "4c", 0.2848, 0, 0.5343], ["O", "4d", 0, 0.1392, 0.5711], ["O", "4d", 0, 0.1983, 0.8473], ["O", "4d", 0, 0.2957, 0.0789], ["O", "4d", 0, 0.3352, 0.3296], ["O", "8e", 0.213, 0.1343, 0.7035], ["O", "8e", 0.2316, 0.2469, 0.4541], ["O", "8e", 0.2212, 0.3691, 0.6077], ["O", "8e", 0.2299, 0.1302, 0.2965]], "relaxed_in": "r²SCAN+U (U = 2.3 eV on Co)", "starting_structure": "a calculated one from the Materials Project"}, "ground_state": {"method": "r²SCAN+U", "program": "our DFT code", "energy_above_hull_meV_per_atom": 12, "magnetic_order": "ferromagnetic", "kind_of_order_is_decided_in_this_method": false}, "notes_on_the_results": {"notes": ["The highest energy at which Ba 5p holds most of the states is −10.56 eV, and the next band begins 4.70 eV above that.", "The remaining notes are on the crystal's structure and ground state.", "The magnetic order is undecided, since the lowest states are too close to rank with confidence. The spins lie 7.8 Å or more apart and hardly couple, so they would be paramagnetic at all but the lowest temperatures.", "The gap depends on the order: in r²SCAN+U and on the same k-points, another state, with opposed spins and no net moment, has a gap that is 0.07 eV wider.", "The electrons with a U may settle in several states, and this is the lowest that a search found in this cell."]}, "run_times": {"this_property": ["Our DFT code, r²SCAN+U single point with density of states, 2 runs (45 atoms, 4×4×4 k-mesh, 9×9×9 k-mesh for the density of states, spin-polarised): 10 to 11 min each on 16 vCPUs (AMD EPYC).", "Of these, the runs added for the analysis of the shells (methods run: r²SCAN+U) used 2.7 vCPU-hours.", "Of these, the runs added for the analysis of the band edges (methods run: r²SCAN+U) used 2.9 vCPU-hours.", "A calculation may also rest on runs that weren't added for it."]}}